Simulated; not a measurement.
{"formula": "Sc4GeN2S", "space_group": "P-6m2", "property": "relaxed structure and formation energy", "method": {"name": "r²SCAN", "program": "dft", "known_error": "On compounds other than oxides and halides in our tests, it missed measured formation enthalpies by 0.06 eV per atom and volumes by 1.6% on average. Its competing phases and elements may have used any of our builds. Put on one zero, their energies agreed within 0.13 meV per atom in nine of ten, but about one magnetic run in fifty ended in another state."}, "notes": ["A learned potential took the relaxation's first steps, and DFT finished it. No distortion of lower symmetry was looked for, except any that an order of spins or orbitals brings, so the crystal may be unstable against one.", "The hull is built from a list of measured and predicted phases of these elements, in the same method. Most of those were relaxed by a learned potential and then loosely by DFT, which in a few left the potential's cell as it was.", "In our tests the cohesive energies of 22 transition metals missed by 0.4 eV per atom on average, and a compound carries its elements' errors in proportion.", "The states at the Fermi level are averaged over about 0.1 eV.", "A label such as Sc1 counts that element's sites, in the structure's order.", "Our list of phases has no other structure of this formula, so none was compared."], "values": {"formation_energy_eV_per_atom": -1.77, "energy_above_hull_meV_per_atom": 91, "cohesive_energy_eV_per_atom": 5.84, "band_gap_eV": 0.0, "states_at_fermi_level_per_eV_per_atom": 0.29, "unenhanced_sommerfeld_coefficient_mJ_per_K2_per_mol_of_atoms": 0.69, "density_g_per_cm3": 4.36, "volume_Å3_per_atom": 14.88, "magnetic_order": "none", "dimensions_of_bonding": 3, "is_polar": false, "nearest_neighbours_Å": {"Sc–N": 2.25, "Sc–S": 2.6, "Sc–Ge": 2.86}, "neighbours": {"Sc1": "3 N at 2.25 Å, 3 S at 2.60 Å and 10 Sc (3 at 3.07, 6 at 3.30 and 1 at 3.53 Å) [ScN₃S₃ octahedron, angles 79 to 95°]", "Sc2": "3 N at 2.26 Å, 3 Ge at 2.86 Å and 9 Sc (3 at 3.07 and 6 at 3.30 Å)", "Ge": "6 Sc at 2.86 Å [distorted trigonal prism]", "N": "6 Sc (3 at 2.25 and 3 at 2.26 Å)", "S": "6 Sc at 2.60 Å"}, "shortest_distances_of_other_pairs_Å": {"Ge–Ge": 3.3}, "lowest_mixture_of_other_formulas": [{"formula": "ScN", "space_group": "Fm-3m", "share_of_atoms": 0.5, "formation_energy_eV_per_atom": -2.18, "structure_is_from": "the Materials Project"}, {"formula": "Sc3GeS2", "space_group": "Immm", "share_of_atoms": 0.375, "formation_energy_eV_per_atom": -1.76, "structure_is_from": "Alexandria"}, {"formula": "ScGe", "space_group": "Cmcm", "share_of_atoms": 0.125, "formation_energy_eV_per_atom": -0.895, "structure_is_from": "the Materials Project"}], "energy_above_that_mixture_meV_per_atom": 91}, "structure": {"cell": {"a": 3.304, "c": 12.598}, "sites": [["Sc", "2g", 0, 0, 0.3599], ["Sc", "2h", "1/3", "2/3", 0.1693], ["Ge", "1a", 0, 0, 0], ["N", "2i", "2/3", "1/3", 0.2658], ["S", "1d", "1/3", "2/3", 0.5]], "relaxed_in": "r²SCAN", "before_relaxation": {"source": "a calculated one from the Open Quantum Materials Database", "space_group": "P-6m2", "cell": {"a": 3.297, "c": 12.659}, "sites": [["Sc", "2g", 0, 0, 0.3601], ["Sc", "2h", "1/3", "2/3", 0.1697], ["Ge", "1a", 0, 0, 0], ["N", "2i", "2/3", "1/3", 0.2651], ["S", "1d", "1/3", "2/3", 0.5]]}}, "notes_on_the_results": {"notes": ["Through its 3 N and 3 S, Sc1 shares a face with 1 Sc, edges with 9 Sc, and corners with 9 Sc (Sc–N/S–Sc 137 to 179°). Through its 3 N, Sc2 shares edges with 3 Sc, and corners with 9 Sc (Sc–N–Sc 94 to 179°). That count leaves out Ge.", "The formation energy is relative to hcp Sc (ferromagnetic in r²SCAN, unlike the real metal; the moments lower that metal by about 40 meV per Sc atom), diamond Ge, N₂ molecules and orthorhombic S₈.", "No lower state came from starting with parallel spins.", "Its electrons could fill whole bands, but these overlap the next by at least 1.92 eV."]}, "run_times": {"relaxation_and_ground_state": ["The learned potential PET-MAD, first guess at the structure, which DFT may not use (8 atoms): 8 s on 4 vCPUs (AMD EPYC).", "r²SCAN single point, 5 runs (8 atoms): from 5 s (363 k-points, light settings) to 16 s (900 k-points) on 4 vCPUs (AMD EPYC), summing to 54 s.", "r²SCAN relaxation (8 atoms, 363 k-points, 6 steps): 14 s on 4 vCPUs (AMD EPYC).", "r²SCAN relaxation (8 atoms, 900 k-points, 5 steps): 8 s on 16 vCPUs (AMD EPYC).", "r²SCAN single point with band energies (8 atoms, 576 k-points, bands at 184 k-points): 17 s on 4 vCPUs (AMD EPYC).", "Together these used 8.3 vCPU-minutes."]}}